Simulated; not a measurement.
{"series": "dissociative adsorption, as the face changes (reaction: SiHCl₃(g) → SiCl₃* + H*; crystal: Si; cover of the other sites: H)", "what_changes": "the face", "about": "These values are gathered from the members' own records, and the series may have further members that aren't given here. A pair of members is compared in the methods that have both. The methods disagree on it if two put it in opposite orders, each by more than any stated margin, and it's otherwise too close to tell if one is within that margin. Signs are counted likewise. A percentage is null where the mean size is within the margin. Agreement between methods doesn't show that they're right.", "quantities": [{"quantity": "the barrier from the lowest earlier minimum on the surface to the saddle, in eV", "methods_and_checks": [{"for": ["(001)-2×1 with rebonded SB steps, at two neighbouring rebonded atoms at a step's foot (bare Si and bare Si)", "(001)-2×1 with unrebonded SB steps, at two neighbouring atoms of a step's edge (bare Si and bare Si)", "(111), at two neighbouring top atoms (bare Si and bare Si)"], "about": "Plane-wave PAW DFT on slabs in the DFT code, with no zero-point terms. A learned potential proposed the structures, r²SCAN+rVV10 converged them, and any other method is a single point on those. This sort of step missed our check against measurements. Against 3 measured activation energies of hydrides' and HCl's sticking on Si(001) and Ge(001), with zero-point terms added and the lowest of our mechanisms for each, r²SCAN+rVV10 was off by 0.33 eV on average (98% of their mean size), and too low in each. On the same structures the error was 0.26 eV (77%) in HSE06-D3(BJ), 0.21 eV (62%) in rev-vdW-DF2, 0.19 eV (57%) in RPBE. An apparent activation energy of sticking is only a rough measure of the saddle's energy from the gas. RPBE has no dispersion term, so can put a state that dispersion binds, as it does a large adsorbed molecule, far too high. The methods' agreement is therefore also counted without it."}, {"for": ["(001)-2×1, at the two atoms of one dimer (bare Si and bare Si)", "(110), at two bonded surface atoms (bare Si and bare Si)"], "about": "Plane-wave PAW DFT on slabs in the DFT code, with no zero-point terms. A learned potential proposed the structures, r²SCAN+rVV10 converged them, and any other method is a single point on those. This sort of step missed our check against measurements. Against 3 measured activation energies of hydrides' and HCl's sticking on Si(001) and Ge(001), with zero-point terms added and the lowest of our mechanisms for each, r²SCAN+rVV10 was off by 0.33 eV on average (98% of their mean size), and too low in each. On the same structures the error was 0.26 eV (77%) in HSE06-D3(BJ), 0.21 eV (62%) in rev-vdW-DF2, 0.19 eV (57%) in RPBE. An apparent activation energy of sticking is only a rough measure of the saddle's energy from the gas. RPBE has no dispersion term, so can put a state that dispersion binds, as it does a large adsorbed molecule, far too high. The methods' agreement is therefore also counted without it. A value “on a cluster” is a hybrid's on the slab, corrected to the named method on a cluster that is cut from it, and so isn't independent of that hybrid's."}], "members": [{"member": "(001)-2×1 with rebonded SB steps, at two neighbouring rebonded atoms at a step's foot (bare Si and bare Si)", "r²SCAN+rVV10": 0.07, "HSE06-D3(BJ)": 0.03, "rev-vdW-DF2": -0.07, "RPBE": 0.04}, {"member": "(001)-2×1 with unrebonded SB steps, at two neighbouring atoms of a step's edge (bare Si and bare Si)", "note": "Its own record lists a doubt.", "r²SCAN+rVV10": 0.5, "HSE06-D3(BJ)": 0.45, "rev-vdW-DF2": 0.27, "RPBE": 0.62}, {"member": "(001)-2×1, at the two atoms of one dimer (bare Si and bare Si)", "r²SCAN+rVV10": 0.32, "HSE06-D3(BJ)": 0.29, "rev-vdW-DF2": 0.36, "RPBE": 0.53, "ωB97M-V on a cluster": 0.44}, {"member": "(110), at two bonded surface atoms (bare Si and bare Si)", "r²SCAN+rVV10": 0.55, "CCSD(T) on a cluster": 0.72, "HSE06-D3(BJ)": 0.57, "rev-vdW-DF2": 0.59, "RPBE": 0.68, "ωB97M-V on a cluster": 0.67}, {"member": "(111), at two neighbouring top atoms (bare Si and bare Si)", "r²SCAN+rVV10": 0.21, "HSE06-D3(BJ)": 0.18, "rev-vdW-DF2": 0.01, "RPBE": 0.25}], "agreement": {"margin": 0.03, "all methods but RPBE and ωB97M-V on a cluster and CCSD(T) on a cluster": {"on_each_member's_sign": {"agree": 3, "disagree": 1, "too_close_to_tell": 1}, "on_each_pair's_order": {"agree": 9, "disagree": 1}}, "all methods": {"on_each_member's_sign": {"agree": 3, "disagree": 1, "too_close_to_tell": 1}, "on_each_pair's_order": {"agree": 9, "disagree": 1}}, "HSE06-D3(BJ) against r²SCAN+rVV10": {"on_each_member's_sign": {"agree": 4, "disagree": 0, "too_close_to_tell": 1}, "on_each_pair's_order": {"agree": 10, "disagree": 0}, "mean_difference": -0.026, "mean_absolute_difference_as_percent_of_the_mean_size": 10.3, "mean_absolute_difference_in_changes_between_members_as_percent_of_their_mean_size": 12.0}, "rev-vdW-DF2 against r²SCAN+rVV10": {"on_each_member's_sign": {"agree": 3, "disagree": 1, "too_close_to_tell": 1}, "on_each_pair's_order": {"agree": 9, "disagree": 1}, "mean_difference": -0.098, "mean_absolute_difference_as_percent_of_the_mean_size": 39.4, "mean_absolute_difference_in_changes_between_members_as_percent_of_their_mean_size": 62.4}, "RPBE against r²SCAN+rVV10": {"on_each_member's_sign": {"agree": 5, "disagree": 0}, "on_each_pair's_order": {"agree": 10, "disagree": 0}, "mean_difference": 0.094, "mean_absolute_difference_as_percent_of_the_mean_size": 32.1, "mean_absolute_difference_in_changes_between_members_as_percent_of_their_mean_size": 45.6}, "ωB97M-V on a cluster against r²SCAN+rVV10": {"on_each_member's_sign": {"agree": 2, "disagree": 0}, "on_each_pair's_order": {"agree": 1, "disagree": 0}, "mean_difference": 0.12, "mean_absolute_difference_as_percent_of_the_mean_size": 27.6, "mean_absolute_difference_in_changes_between_members_as_percent_of_their_mean_size": 0.0}}}, {"quantity": "the largest rise on the whole way from the reactants to the products, any desorption included, in eV", "methods_and_checks": [{"for": ["(001)-2×1 with rebonded SB steps, at two neighbouring rebonded atoms at a step's foot (bare Si and bare Si)", "(001)-2×1 with unrebonded SB steps, at two neighbouring atoms of a step's edge (bare Si and bare Si)", "(111), at two neighbouring top atoms (bare Si and bare Si)"], "about": "Plane-wave PAW DFT on slabs in the DFT code, with no zero-point terms. A learned potential proposed the structures, r²SCAN+rVV10 converged them, and any other method is a single point on those. This sort of step missed our check against measurements. Against 3 measured activation energies of hydrides' and HCl's sticking on Si(001) and Ge(001), with zero-point terms added and the lowest of our mechanisms for each, r²SCAN+rVV10 was off by 0.33 eV on average (98% of their mean size), and too low in each. On the same structures the error was 0.26 eV (77%) in HSE06-D3(BJ), 0.21 eV (62%) in rev-vdW-DF2, 0.19 eV (57%) in RPBE. An apparent activation energy of sticking is only a rough measure of the saddle's energy from the gas. RPBE has no dispersion term, so can put a state that dispersion binds, as it does a large adsorbed molecule, far too high. The methods' agreement is therefore also counted without it."}, {"for": ["(001)-2×1, at the two atoms of one dimer (bare Si and bare Si)", "(110), at two bonded surface atoms (bare Si and bare Si)"], "about": "Plane-wave PAW DFT on slabs in the DFT code, with no zero-point terms. A learned potential proposed the structures, r²SCAN+rVV10 converged them, and any other method is a single point on those. This sort of step missed our check against measurements. Against 3 measured activation energies of hydrides' and HCl's sticking on Si(001) and Ge(001), with zero-point terms added and the lowest of our mechanisms for each, r²SCAN+rVV10 was off by 0.33 eV on average (98% of their mean size), and too low in each. On the same structures the error was 0.26 eV (77%) in HSE06-D3(BJ), 0.21 eV (62%) in rev-vdW-DF2, 0.19 eV (57%) in RPBE. An apparent activation energy of sticking is only a rough measure of the saddle's energy from the gas. RPBE has no dispersion term, so can put a state that dispersion binds, as it does a large adsorbed molecule, far too high. The methods' agreement is therefore also counted without it. A value “on a cluster” is a hybrid's on the slab, corrected to the named method on a cluster that is cut from it, and so isn't independent of that hybrid's."}], "members": [{"member": "(001)-2×1 with rebonded SB steps, at two neighbouring rebonded atoms at a step's foot (bare Si and bare Si)", "r²SCAN+rVV10": 0.07, "HSE06-D3(BJ)": 0.03, "rev-vdW-DF2": 0.0, "RPBE": 0.22}, {"member": "(001)-2×1 with unrebonded SB steps, at two neighbouring atoms of a step's edge (bare Si and bare Si)", "note": "Its own record lists a doubt.", "r²SCAN+rVV10": 0.5, "HSE06-D3(BJ)": 0.45, "rev-vdW-DF2": 0.27, "RPBE": 0.9}, {"member": "(001)-2×1, at the two atoms of one dimer (bare Si and bare Si)", "r²SCAN+rVV10": 0.32, "HSE06-D3(BJ)": 0.29, "rev-vdW-DF2": 0.36, "RPBE": 0.68, "ωB97M-V on a cluster": 0.44}, {"member": "(110), at two bonded surface atoms (bare Si and bare Si)", "r²SCAN+rVV10": 0.55, "CCSD(T) on a cluster": 0.72, "HSE06-D3(BJ)": 0.57, "rev-vdW-DF2": 0.59, "RPBE": 0.97, "ωB97M-V on a cluster": 0.67}, {"member": "(111), at two neighbouring top atoms (bare Si and bare Si)", "r²SCAN+rVV10": 0.21, "HSE06-D3(BJ)": 0.18, "rev-vdW-DF2": 0.01, "RPBE": 0.47}], "agreement": {"margin": 0.03, "all methods but RPBE and ωB97M-V on a cluster and CCSD(T) on a cluster": {"on_each_member's_sign": {"agree": 3, "disagree": 0, "too_close_to_tell": 2}, "on_each_pair's_order": {"agree": 8, "disagree": 1, "too_close_to_tell": 1}}, "all methods": {"on_each_member's_sign": {"agree": 3, "disagree": 0, "too_close_to_tell": 2}, "on_each_pair's_order": {"agree": 8, "disagree": 1, "too_close_to_tell": 1}}, "HSE06-D3(BJ) against r²SCAN+rVV10": {"on_each_member's_sign": {"agree": 4, "disagree": 0, "too_close_to_tell": 1}, "on_each_pair's_order": {"agree": 10, "disagree": 0}, "mean_difference": -0.026, "mean_absolute_difference_as_percent_of_the_mean_size": 10.3, "mean_absolute_difference_in_changes_between_members_as_percent_of_their_mean_size": 12.0}, "rev-vdW-DF2 against r²SCAN+rVV10": {"on_each_member's_sign": {"agree": 3, "disagree": 0, "too_close_to_tell": 2}, "on_each_pair's_order": {"agree": 8, "disagree": 1, "too_close_to_tell": 1}, "mean_difference": -0.084, "mean_absolute_difference_as_percent_of_the_mean_size": 35.2, "mean_absolute_difference_in_changes_between_members_as_percent_of_their_mean_size": 62.4}, "RPBE against r²SCAN+rVV10": {"on_each_member's_sign": {"agree": 5, "disagree": 0}, "on_each_pair's_order": {"agree": 10, "disagree": 0}, "mean_difference": 0.318, "mean_absolute_difference_as_percent_of_the_mean_size": 96.4, "mean_absolute_difference_in_changes_between_members_as_percent_of_their_mean_size": 54.4}, "ωB97M-V on a cluster against r²SCAN+rVV10": {"on_each_member's_sign": {"agree": 2, "disagree": 0}, "on_each_pair's_order": {"agree": 1, "disagree": 0}, "mean_difference": 0.12, "mean_absolute_difference_as_percent_of_the_mean_size": 27.6, "mean_absolute_difference_in_changes_between_members_as_percent_of_their_mean_size": 0.0}}}, {"quantity": "the saddle's energy from the gas, in eV", "methods_and_checks": [{"for": ["(001)-2×1 with rebonded SB steps, at two neighbouring rebonded atoms at a step's foot (bare Si and bare Si)", "(001)-2×1 with unrebonded SB steps, at two neighbouring atoms of a step's edge (bare Si and bare Si)", "(111), at two neighbouring top atoms (bare Si and bare Si)"], "about": "Plane-wave PAW DFT on slabs in the DFT code, with no zero-point terms. A learned potential proposed the structures, r²SCAN+rVV10 converged them, and any other method is a single point on those. This sort of step missed our check against measurements. Against 3 measured activation energies of hydrides' and HCl's sticking on Si(001) and Ge(001), with zero-point terms added and the lowest of our mechanisms for each, r²SCAN+rVV10 was off by 0.33 eV on average (98% of their mean size), and too low in each. On the same structures the error was 0.26 eV (77%) in HSE06-D3(BJ), 0.21 eV (62%) in rev-vdW-DF2, 0.19 eV (57%) in RPBE. An apparent activation energy of sticking is only a rough measure of the saddle's energy from the gas. RPBE has no dispersion term, so can put a state that dispersion binds, as it does a large adsorbed molecule, far too high. The methods' agreement is therefore also counted without it."}, {"for": ["(001)-2×1, at the two atoms of one dimer (bare Si and bare Si)", "(110), at two bonded surface atoms (bare Si and bare Si)"], "about": "Plane-wave PAW DFT on slabs in the DFT code, with no zero-point terms. A learned potential proposed the structures, r²SCAN+rVV10 converged them, and any other method is a single point on those. This sort of step missed our check against measurements. Against 3 measured activation energies of hydrides' and HCl's sticking on Si(001) and Ge(001), with zero-point terms added and the lowest of our mechanisms for each, r²SCAN+rVV10 was off by 0.33 eV on average (98% of their mean size), and too low in each. On the same structures the error was 0.26 eV (77%) in HSE06-D3(BJ), 0.21 eV (62%) in rev-vdW-DF2, 0.19 eV (57%) in RPBE. An apparent activation energy of sticking is only a rough measure of the saddle's energy from the gas. RPBE has no dispersion term, so can put a state that dispersion binds, as it does a large adsorbed molecule, far too high. The methods' agreement is therefore also counted without it. A value “on a cluster” is a hybrid's on the slab, corrected to the named method on a cluster that is cut from it, and so isn't independent of that hybrid's."}], "members": [{"member": "(001)-2×1 with rebonded SB steps, at two neighbouring rebonded atoms at a step's foot (bare Si and bare Si)", "r²SCAN+rVV10": -0.28, "HSE06-D3(BJ)": -0.51, "rev-vdW-DF2": -0.48, "RPBE": 0.22}, {"member": "(001)-2×1 with unrebonded SB steps, at two neighbouring atoms of a step's edge (bare Si and bare Si)", "note": "Its own record lists a doubt.", "r²SCAN+rVV10": 0.12, "HSE06-D3(BJ)": -0.12, "rev-vdW-DF2": -0.11, "RPBE": 0.9}, {"member": "(001)-2×1, at the two atoms of one dimer (bare Si and bare Si)", "r²SCAN+rVV10": -0.04, "HSE06-D3(BJ)": -0.23, "rev-vdW-DF2": -0.01, "RPBE": 0.68, "ωB97M-V on a cluster": -0.05}, {"member": "(110), at two bonded surface atoms (bare Si and bare Si)", "r²SCAN+rVV10": 0.17, "CCSD(T) on a cluster": 0.27, "HSE06-D3(BJ)": 0.01, "rev-vdW-DF2": 0.21, "RPBE": 0.97, "ωB97M-V on a cluster": 0.19}, {"member": "(111), at two neighbouring top atoms (bare Si and bare Si)", "r²SCAN+rVV10": -0.12, "HSE06-D3(BJ)": -0.34, "rev-vdW-DF2": -0.36, "RPBE": 0.47}], "agreement": {"margin": 0.03, "all methods but RPBE and ωB97M-V on a cluster and CCSD(T) on a cluster": {"on_each_member's_sign": {"agree": 2, "disagree": 1, "too_close_to_tell": 2}, "on_each_pair's_order": {"agree": 9, "disagree": 1}}, "all methods": {"on_each_member's_sign": {"agree": 0, "disagree": 4, "too_close_to_tell": 1}, "on_each_pair's_order": {"agree": 9, "disagree": 1}}, "HSE06-D3(BJ) against r²SCAN+rVV10": {"on_each_member's_sign": {"agree": 3, "disagree": 1, "too_close_to_tell": 1}, "on_each_pair's_order": {"agree": 10, "disagree": 0}, "mean_difference": -0.208, "mean_absolute_difference_as_percent_of_the_mean_size": 142.5, "mean_absolute_difference_in_changes_between_members_as_percent_of_their_mean_size": 17.5}, "rev-vdW-DF2 against r²SCAN+rVV10": {"on_each_member's_sign": {"agree": 3, "disagree": 1, "too_close_to_tell": 1}, "on_each_pair's_order": {"agree": 9, "disagree": 1}, "mean_difference": -0.12, "mean_absolute_difference_as_percent_of_the_mean_size": 101.4, "mean_absolute_difference_in_changes_between_members_as_percent_of_their_mean_size": 71.9}, "RPBE against r²SCAN+rVV10": {"on_each_member's_sign": {"agree": 2, "disagree": 3}, "on_each_pair's_order": {"agree": 10, "disagree": 0}, "mean_difference": 0.678, "mean_absolute_difference_as_percent_of_the_mean_size": 464.4, "mean_absolute_difference_in_changes_between_members_as_percent_of_their_mean_size": 69.3}, "ωB97M-V on a cluster against r²SCAN+rVV10": {"on_each_member's_sign": {"agree": 2, "disagree": 0}, "on_each_pair's_order": {"agree": 1, "disagree": 0}, "mean_difference": 0.005, "mean_absolute_difference_as_percent_of_the_mean_size": 14.3, "mean_absolute_difference_in_changes_between_members_as_percent_of_their_mean_size": 14.3}}}, {"quantity": "the adsorption energy, in eV", "methods_and_checks": [{"for": ["(001)-2×1 with rebonded SB steps, at two neighbouring rebonded atoms at a step's foot (bare Si and bare Si)", "(001)-2×1 with unrebonded SB steps, at two neighbouring atoms of a step's edge (bare Si and bare Si)", "(111), at two neighbouring top atoms (bare Si and bare Si)"], "about": "Plane-wave PAW DFT on slabs in the DFT code, with no zero-point terms. A learned potential proposed the structures, r²SCAN+rVV10 converged them, and any other method is a single point on those. This sort of step missed our check against measurements. Against 3 measured activation energies of hydrides' and HCl's sticking on Si(001) and Ge(001), with zero-point terms added and the lowest of our mechanisms for each, r²SCAN+rVV10 was off by 0.33 eV on average (98% of their mean size), and too low in each. On the same structures the error was 0.26 eV (77%) in HSE06-D3(BJ), 0.21 eV (62%) in rev-vdW-DF2, 0.19 eV (57%) in RPBE. An apparent activation energy of sticking is only a rough measure of the saddle's energy from the gas. RPBE has no dispersion term, so can put a state that dispersion binds, as it does a large adsorbed molecule, far too high. The methods' agreement is therefore also counted without it."}, {"for": ["(001)-2×1, at the two atoms of one dimer (bare Si and bare Si)", "(110), at two bonded surface atoms (bare Si and bare Si)"], "about": "Plane-wave PAW DFT on slabs in the DFT code, with no zero-point terms. A learned potential proposed the structures, r²SCAN+rVV10 converged them, and any other method is a single point on those. This sort of step missed our check against measurements. Against 3 measured activation energies of hydrides' and HCl's sticking on Si(001) and Ge(001), with zero-point terms added and the lowest of our mechanisms for each, r²SCAN+rVV10 was off by 0.33 eV on average (98% of their mean size), and too low in each. On the same structures the error was 0.26 eV (77%) in HSE06-D3(BJ), 0.21 eV (62%) in rev-vdW-DF2, 0.19 eV (57%) in RPBE. An apparent activation energy of sticking is only a rough measure of the saddle's energy from the gas. RPBE has no dispersion term, so can put a state that dispersion binds, as it does a large adsorbed molecule, far too high. The methods' agreement is therefore also counted without it. A value “on a cluster” is a hybrid's on the slab, corrected to the named method on a cluster that is cut from it, and so isn't independent of that hybrid's."}], "members": [{"member": "(001)-2×1 with rebonded SB steps, at two neighbouring rebonded atoms at a step's foot (bare Si and bare Si)", "r²SCAN+rVV10": -0.36, "HSE06-D3(BJ)": -0.55, "rev-vdW-DF2": -0.41, "RPBE": 0.18}, {"member": "(001)-2×1 with unrebonded SB steps, at two neighbouring atoms of a step's edge (bare Si and bare Si)", "note": "Its own record lists a doubt.", "r²SCAN+rVV10": -0.38, "HSE06-D3(BJ)": -0.57, "rev-vdW-DF2": -0.38, "RPBE": 0.28}, {"member": "(001)-2×1, at the two atoms of one dimer (bare Si and bare Si)", "r²SCAN+rVV10": -0.36, "HSE06-D3(BJ)": -0.52, "rev-vdW-DF2": -0.37, "RPBE": 0.15, "ωB97M-V on a cluster": -0.5}, {"member": "(110), at two bonded surface atoms (bare Si and bare Si)", "r²SCAN+rVV10": -0.37, "CCSD(T) on a cluster": -0.45, "HSE06-D3(BJ)": -0.56, "rev-vdW-DF2": -0.38, "RPBE": 0.29, "ωB97M-V on a cluster": -0.48}, {"member": "(111), at two neighbouring top atoms (bare Si and bare Si)", "r²SCAN+rVV10": -0.33, "HSE06-D3(BJ)": -0.53, "rev-vdW-DF2": -0.37, "RPBE": 0.22}], "agreement": {"margin": 0.03, "all methods but RPBE and ωB97M-V on a cluster and CCSD(T) on a cluster": {"on_each_member's_sign": {"agree": 5, "disagree": 0}, "on_each_pair's_order": {"agree": 0, "disagree": 0, "too_close_to_tell": 10}}, "all methods": {"on_each_member's_sign": {"agree": 0, "disagree": 5}, "on_each_pair's_order": {"agree": 0, "disagree": 4, "too_close_to_tell": 6}}, "HSE06-D3(BJ) against r²SCAN+rVV10": {"on_each_member's_sign": {"agree": 5, "disagree": 0}, "on_each_pair's_order": {"agree": 1, "disagree": 0, "too_close_to_tell": 9}, "mean_difference": -0.186, "mean_absolute_difference_as_percent_of_the_mean_size": 51.7, "mean_absolute_difference_in_changes_between_members_as_percent_of_their_mean_size": null}, "rev-vdW-DF2 against r²SCAN+rVV10": {"on_each_member's_sign": {"agree": 5, "disagree": 0}, "on_each_pair's_order": {"agree": 0, "disagree": 0, "too_close_to_tell": 10}, "mean_difference": -0.022, "mean_absolute_difference_as_percent_of_the_mean_size": 6.1, "mean_absolute_difference_in_changes_between_members_as_percent_of_their_mean_size": null}, "RPBE against r²SCAN+rVV10": {"on_each_member's_sign": {"agree": 0, "disagree": 5}, "on_each_pair's_order": {"agree": 0, "disagree": 2, "too_close_to_tell": 8}, "mean_difference": 0.584, "mean_absolute_difference_as_percent_of_the_mean_size": 162.2, "mean_absolute_difference_in_changes_between_members_as_percent_of_their_mean_size": null}, "ωB97M-V on a cluster against r²SCAN+rVV10": {"on_each_member's_sign": {"agree": 2, "disagree": 0}, "on_each_pair's_order": {"agree": 0, "disagree": 0, "too_close_to_tell": 1}, "mean_difference": -0.125, "mean_absolute_difference_as_percent_of_the_mean_size": 34.2, "mean_absolute_difference_in_changes_between_members_as_percent_of_their_mean_size": null}}}, {"quantity": "the reaction energy, in eV", "methods_and_checks": [{"for": ["(001)-2×1 with rebonded SB steps, at two neighbouring rebonded atoms at a step's foot (bare Si and bare Si)", "(001)-2×1 with unrebonded SB steps, at two neighbouring atoms of a step's edge (bare Si and bare Si)", "(111), at two neighbouring top atoms (bare Si and bare Si)"], "about": "Plane-wave PAW DFT on slabs in the DFT code, with no zero-point terms. A learned potential proposed the structures, r²SCAN+rVV10 converged them, and any other method is a single point on those. This sort of step missed our check against measurements. Against 3 measured activation energies of hydrides' and HCl's sticking on Si(001) and Ge(001), with zero-point terms added and the lowest of our mechanisms for each, r²SCAN+rVV10 was off by 0.33 eV on average (98% of their mean size), and too low in each. On the same structures the error was 0.26 eV (77%) in HSE06-D3(BJ), 0.21 eV (62%) in rev-vdW-DF2, 0.19 eV (57%) in RPBE. An apparent activation energy of sticking is only a rough measure of the saddle's energy from the gas. RPBE has no dispersion term, so can put a state that dispersion binds, as it does a large adsorbed molecule, far too high. The methods' agreement is therefore also counted without it."}, {"for": ["(001)-2×1, at the two atoms of one dimer (bare Si and bare Si)", "(110), at two bonded surface atoms (bare Si and bare Si)"], "about": "Plane-wave PAW DFT on slabs in the DFT code, with no zero-point terms. A learned potential proposed the structures, r²SCAN+rVV10 converged them, and any other method is a single point on those. This sort of step missed our check against measurements. Against 3 measured activation energies of hydrides' and HCl's sticking on Si(001) and Ge(001), with zero-point terms added and the lowest of our mechanisms for each, r²SCAN+rVV10 was off by 0.33 eV on average (98% of their mean size), and too low in each. On the same structures the error was 0.26 eV (77%) in HSE06-D3(BJ), 0.21 eV (62%) in rev-vdW-DF2, 0.19 eV (57%) in RPBE. An apparent activation energy of sticking is only a rough measure of the saddle's energy from the gas. RPBE has no dispersion term, so can put a state that dispersion binds, as it does a large adsorbed molecule, far too high. The methods' agreement is therefore also counted without it. A value “on a cluster” is a hybrid's on the slab, corrected to the named method on a cluster that is cut from it, and so isn't independent of that hybrid's."}], "members": [{"member": "(001)-2×1 with rebonded SB steps, at two neighbouring rebonded atoms at a step's foot (bare Si and bare Si)", "r²SCAN+rVV10": -2.72, "HSE06-D3(BJ)": -2.94, "rev-vdW-DF2": -2.73, "RPBE": -1.96}, {"member": "(001)-2×1 with unrebonded SB steps, at two neighbouring atoms of a step's edge (bare Si and bare Si)", "note": "Its own record lists a doubt.", "r²SCAN+rVV10": -2.18, "HSE06-D3(BJ)": -2.46, "rev-vdW-DF2": -2.22, "RPBE": -1.15}, {"member": "(001)-2×1, at the two atoms of one dimer (bare Si and bare Si)", "r²SCAN+rVV10": -2.56, "HSE06-D3(BJ)": -2.75, "rev-vdW-DF2": -2.38, "RPBE": -1.58, "ωB97M-V on a cluster": -2.68}, {"member": "(110), at two bonded surface atoms (bare Si and bare Si)", "r²SCAN+rVV10": -2.28, "CCSD(T) on a cluster": -2.32, "HSE06-D3(BJ)": -2.43, "rev-vdW-DF2": -2.1, "RPBE": -1.3, "ωB97M-V on a cluster": -2.34}, {"member": "(111), at two neighbouring top atoms (bare Si and bare Si)", "r²SCAN+rVV10": -2.59, "HSE06-D3(BJ)": -2.84, "rev-vdW-DF2": -2.64, "RPBE": -1.76}], "agreement": {"margin": 0.03, "all methods but RPBE and ωB97M-V on a cluster and CCSD(T) on a cluster": {"on_each_member's_sign": {"agree": 5, "disagree": 0}, "on_each_pair's_order": {"agree": 8, "disagree": 1, "too_close_to_tell": 1}}, "all methods": {"on_each_member's_sign": {"agree": 5, "disagree": 0}, "on_each_pair's_order": {"agree": 8, "disagree": 1, "too_close_to_tell": 1}}, "HSE06-D3(BJ) against r²SCAN+rVV10": {"on_each_member's_sign": {"agree": 5, "disagree": 0}, "on_each_pair's_order": {"agree": 8, "disagree": 0, "too_close_to_tell": 2}, "mean_difference": -0.218, "mean_absolute_difference_as_percent_of_the_mean_size": 8.8, "mean_absolute_difference_in_changes_between_members_as_percent_of_their_mean_size": 23.0}, "rev-vdW-DF2 against r²SCAN+rVV10": {"on_each_member's_sign": {"agree": 5, "disagree": 0}, "on_each_pair's_order": {"agree": 8, "disagree": 1, "too_close_to_tell": 1}, "mean_difference": 0.052, "mean_absolute_difference_as_percent_of_the_mean_size": 3.7, "mean_absolute_difference_in_changes_between_members_as_percent_of_their_mean_size": 48.9}, "RPBE against r²SCAN+rVV10": {"on_each_member's_sign": {"agree": 5, "disagree": 0}, "on_each_pair's_order": {"agree": 9, "disagree": 0, "too_close_to_tell": 1}, "mean_difference": 0.916, "mean_absolute_difference_as_percent_of_the_mean_size": 37.1, "mean_absolute_difference_in_changes_between_members_as_percent_of_their_mean_size": 49.6}, "ωB97M-V on a cluster against r²SCAN+rVV10": {"on_each_member's_sign": {"agree": 2, "disagree": 0}, "on_each_pair's_order": {"agree": 1, "disagree": 0}, "mean_difference": -0.09, "mean_absolute_difference_as_percent_of_the_mean_size": 3.7, "mean_absolute_difference_in_changes_between_members_as_percent_of_their_mean_size": 21.4}}}]}